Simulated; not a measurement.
{"formula": "Ag2BeGeS4", "space_group": "I-4", "property": "point defect", "of": {"defect": "S vacancy"}, "method": {"name": "HSE06 supercell at one k-point, with the atoms held where r²SCAN left them after a search in PBEsol, and corrected for its size", "program": "VASP 6.6.1, with our DFT code for the band gap and the permittivities, and pydefect 0.10.1 for the correction", "known_error": "Seven anion vacancies' levels were 0.5 eV from measured ones on average."}, "notes": ["Charges from +2 to 0 were calculated, in a supercell of 48 atoms whose images lie 10.2 Å apart. There, at one mean-value k-point, away from Γ, VASP relaxed seven defect structures with PBEsol, and then, with r²SCAN, the best at each charge that the defect held. A relaxation stops, often at its first step in the second functional, once it is predicted to gain under 4 meV more in the first or 8 meV in the second, and that gain is counted. One that runs out of steps may have up to 50 meV left. The size correction (after Kumagai and Oba) uses a static permittivity of 8.9 to 9.1 by axis.", "The remaining notes are on the crystal's structure and ground state.", "r²SCAN puts Cu's and Ag's filled d levels too high, so such a compound's gap is typically 0.6 to 1.1 eV too narrow, and can close."], "caution": "Some of these results are doubtful; see the notes after them.", "values": {"host_band_gap_eV": 2.66, "stable_charges": null, "transition_levels": [{"charges": "+2/0", "above_valence_band_eV": 0.54, "below_conduction_band_eV": 2.12}]}, "structure": {"cell": {"a": 5.67, "c": 9.837}, "sites": [["Ag", "2a", 0, 0, 0], ["Ag", "2c", 0, 0.5, 0.25], ["Be", "2b", 0, 0, 0.5], ["Ge", "2d", 0, 0.5, 0.75], ["S", "8g", 0.194, 0.2426, 0.6193]], "relaxed_in": "r²SCAN", "starting_structure": "a calculated one, made by putting other elements into a structure from the Materials Project or the Crystallography Open Database and relaxing it with the learned potential PET-OMat"}, "ground_state": {"method": "r²SCAN", "program": "our DFT code", "energy_above_hull_meV_per_atom": 0, "magnetic_order": "none"}, "notes_on_the_results": {"notes": ["VASP then ran HSE06 on three of the defect's structures and on the perfect cell, with the atoms held. Those are the states that were stable in r²SCAN or might become so, and the hybrid hasn't tested any other charge. The valence-band top is the perfect cell's highest level, moved by r²SCAN's step from its k-point to the true top, and the gap of 2.7 eV is HSE06's by our DFT code.", "The study in r²SCAN has these doubts. A separate search, for the crystal's doping limits, found this defect lower, with a formation energy at the valence-band top of 3.77 eV at a charge of −1 and 5.65 eV at −2. So which charges are stable isn't settled, nor is any level or energy that this undercuts. The hybrid ran only on its structures, so a level beside a charge of −1 and −2 isn't settled here either.", "As the Fermi level rises through the gap, the defect's charge seems to go from +2 to 0. (+2/0) lies 0.54 eV above the valence-band top and 2.12 eV below the conduction-band bottom. It takes more than one electron at once (negative U), and there the charge +1 lies 0.39 eV higher. No negative state was found to be stable in the gap.", "Counting from the valence-band top, the study from r²SCAN's energies, in the same gap, has (+2/0) at 0.46 eV.", "At a charge of +2, its nearest Be (at first 2.12 Å away) moves about 0.7 Å outwards, its nearest Ge (at first 2.23 Å away) moves about 0.85 Å outwards, and its 2 nearest Ag (at first 2.56 Å away) move about 0.55 Å outwards. At a charge of 0, its nearest Be (at first 2.12 Å away) moves about 0.65 Å outwards, its nearest Ge (at first 2.23 Å away) moves about 0.35 Å inwards, and its 2 nearest Ag (at first 2.56 Å away) move by 0.2 to 0.9 Å inwards.", "No run was made at a negative charge, since the search stops where PBEsol shows no level of the defect's own for more electrons, so such a state isn't ruled out.", "HSE06 often makes so wide a gap too narrow, by a few tenths of an eV or, in the widest, by over 2 eV, so levels may lie further from one edge or both than is given, and one just inside the true gap may be missed."]}, "run_times": {"this_property": ["Our DFT code, r²SCAN single point (8 atoms, 4×4×4 k-mesh): 5 s on 4 vCPUs (AMD EPYC).", "Our DFT code, HSE06 single point with band energies (8 atoms, 4×4×4 k-mesh, bands at 2 k-points): 28 s on 16 vCPUs (AMD EPYC).", "Our DFT code, r²SCAN single point with band energies (8 atoms, 5×5×5 k-mesh, bands at 4 k-points): 7 s on 4 vCPUs (AMD EPYC).", "Our DFT code, r²SCAN DFPT Γ-point phonons, permittivity and Born charges with their ground state (8 atoms, 5×5×5 k-mesh, further k-points of its own for the field's response): 27 s on 16 vCPUs (AMD EPYC).", "pydefect, finite-size charge corrections, 8 runs: 2 to 3 s each on 4 vCPUs (AMD EPYC), summing to 21 s.", "Its runs, timed or not, include those on the perfect crystal, and the semilocal search for the defect's structures."]}}